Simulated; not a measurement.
{"formula": "Sr2Ca2SbAsO", "space_group": "I4mm", "property": "lattice thermal conductivity", "of": {"temperature_K": 300}, "method": {"name": "the phonons' Boltzmann equation with three-phonon, four-phonon and isotope scattering, and wave-like tunnelling between branches, on forces from r²SCAN+rVV10", "program": "The DFT code, phono3py 4.13 and FourPhonon 1.3, with our own scripts for the force constants", "known_error": "In our test of r²SCAN near 300 K on 44 crystals that are bonded in three dimensions, it lay typically 13% above single crystals' measured values and 50% above polycrystals', and one in ten was off by a factor of 2."}, "notes": ["Sb and As are ordered here on sites with like surroundings, over which a real sample may mix them at random. The conductivity is the ordered model's. Scattering by disorder is left out, so the disordered alloy's may be several times lower, above all where it mixes unlike masses.", "The conductivity is a mean over directions, for the perfect lattice as it is at 0 K, whether or not that survives to this temperature.", "The force constants were fitted to the forces in 148 randomly displaced supercells, with Born charges found by perturbation theory with r²SCAN.", "The strongest bonds set the cubic forces' share, which says little of a loosely held atom.", "The carriers' medians are weighted by the heat that each mode carries, and that of the free path needn't be the product of the other two. These medians follow whichever modes still carry the heat, so more scattering can raise them.", "The carriers' speed along a direction is only its part that way, and the figures that name no direction are of the mean.", "Branches are counted from the lowest at each wavevector.", "The phonons' mesh has 1,350 wavevectors, and a listed mode's share of the heat is that of all its equivalent wavevectors together. The modes nearest Γ also stand for the longer waves that the mesh misses, so their shares, and those of the lowest frequencies, depend on the mesh.", "Tunnelling between branches is in the conductivity, and is left out of the shares of the heat and of the medians.", "An element's sites are numbered in the order in which the structure lists them.", "Wavevectors q are in the reciprocal axes of the conventional cell.", "The values leave out spin–orbit coupling.", "The remaining notes are on the crystal's structure and ground state.", "The gap in r²SCAN+rVV10 is typically 20 to 30% too narrow, by our tests.", "With spin–orbit coupling a gap in r²SCAN+rVV10 is usually too narrow, so it needn't be nearer the real one than the gap without."], "values": {"conductivity_W_per_m_K": 3.8, "conductivity_by_axis_W_per_m_K": {"a": 4.6, "b": 4.6, "c": 2.3}, "isotopically_pure_conductivity_W_per_m_K": 3.9, "conductivity_in_100_nm_grains_W_per_m_K": 2.6, "conductivity_by_axis_within_one_100_nm_grain_W_per_m_K": {"a": 3.3, "b": 3.3, "c": 1.3}, "frequency_below_which_heat_is_carried_in_100_nm_grains_cm-1": {"50%": 75, "90%": 242}, "percent_of_heat_by_the_lowest_three_branches_in_100_nm_grains": 53, "lattice_thermal_diffusivity_mm2_per_s": 2.6, "isochoric_heat_capacity_MJ_per_m3_K": 1.5, "heat_carriers": {"median_free_path_nm": 31, "median_speed_km_per_s": 2.6, "median_lifetime_ps": 11, "percent_of_heat_capacity_that_carries_half_the_heat": 1.4}, "heat_carriers_along_the_best_direction": {"median_speed_km_per_s": 1.9, "median_lifetime_ps": 10, "percent_of_heat_capacity_that_carries_half_the_heat": 1.3}, "heat_carriers_along_the_worst_direction": {"median_speed_km_per_s": 2.1, "median_lifetime_ps": 20, "percent_of_heat_capacity_that_carries_half_the_heat": 0.2}, "frequency_below_which_heat_is_carried_cm-1": {"50%": 54, "90%": 208}, "percent_of_heat_by_frequency_cm-1": {"0 to 50": 46, "50 to 100": 31, "100 to 150": 7, "150 to 200": 5, "200 to 250": 4, "250 to 300": 2, "over 300": 4}, "percent_of_heat_by_branch": {"1": 24, "2": 20, "3": 22, "4": 5, "5": 7, "6": 2, "7 to 21": 21}, "modes_that_carry_the_most_heat": [{"branch": 1, "at": "q = (1/15, 0, 0)", "equivalent_wavevectors": 4, "frequency_cm-1": 13, "speed_km_per_s": 2.8, "lifetime_ps": 220, "percent_of_heat": 4.9}, {"branch": 3, "at": "q = (1/15, 0, 0)", "equivalent_wavevectors": 4, "frequency_cm-1": 24, "speed_km_per_s": 4.9, "lifetime_ps": 56, "percent_of_heat": 3.8}, {"branch": 3, "at": "q = (1/15, 0, 1/3)", "equivalent_wavevectors": 8, "frequency_cm-1": 38, "speed_km_per_s": 4.4, "lifetime_ps": 27, "percent_of_heat": 3.5}, {"branch": 3, "at": "q = (1/15, 1/15, 1/3)", "equivalent_wavevectors": 8, "frequency_cm-1": 45, "speed_km_per_s": 4.5, "lifetime_ps": 20, "percent_of_heat": 2.2}, {"branch": 3, "at": "q = (2/15, 1/15, 1/3)", "equivalent_wavevectors": 16, "frequency_cm-1": 59, "speed_km_per_s": 4.2, "lifetime_ps": 13, "percent_of_heat": 2.0}, {"branch": 2, "at": "q = (1/15, 0, 1/3)", "equivalent_wavevectors": 8, "frequency_cm-1": 24, "speed_km_per_s": 3.0, "lifetime_ps": 34, "percent_of_heat": 1.9}, {"branch": 2, "at": "q = (0, 0, 1/3)", "equivalent_wavevectors": 2, "frequency_cm-1": 18, "speed_km_per_s": 2.6, "lifetime_ps": 110, "percent_of_heat": 1.7}, {"branch": 1, "at": "q = (0, 0, 1/3)", "equivalent_wavevectors": 2, "frequency_cm-1": 18, "speed_km_per_s": 2.6, "lifetime_ps": 110, "percent_of_heat": 1.7}], "heat_capacity_weighted_anharmonic_linewidth_percent_of_frequency": 1.7, "cubic_forces_at_classical_thermal_displacements_percent_of_harmonic": 15, "four_phonon_percent_of_heat_carrying_phonons_scattering": 12, "tunnelling_percent_of_conductivity": 3}, "structure": {"cell": {"a": 4.679, "c": 16.557}, "sites": [["Sr", "2a", 0, 0, 0], ["Sr", "2a", 0, 0, 0.3387], ["Ca", "4b", 0, 0.5, 0.1601], ["Sb", "2a", 0, 0, 0.7981], ["As", "2a", 0, 0, 0.5336], ["O", "2a", 0, 0, 0.1564]], "relaxed_in": "r²SCAN+rVV10", "starting_structure": "a calculated one from the Open Quantum Materials Database"}, "ground_state": {"method": "r²SCAN+rVV10", "program": "dft", "energy_above_hull_meV_per_atom": 8, "magnetic_order": "none"}, "notes_on_the_results": {"notes": ["The conductivity would be 17% higher without four-phonon scattering, and 1% lower in the relaxation-time approximation.", "Our own correction for the longest sound waves, which phono3py's mesh samples poorly, gives 11% of the conductivity.", "The grains' walls are taken to scatter every phonon. The conductivity in grains includes 0.12 W/(m K) of tunnelling, which was calculated again with the walls' scattering added to the modes' widths. The values by axis within one grain include tunnelling.", "Tunnelling isn't calculated again for the mean values without four-phonon scattering and with one isotope of each element, but is held at 0.12 W/(m K).", "By the fitted force constants, the lowest optical mode at Γ is 80 cm⁻¹, moving the atoms mostly perpendicular to c, with 54% of its kinetic energy on Sr (40% on Sr1 and 14% on Sr2), 32% on Sb and 13% on As; and the lowest mode of the waves that double the cell, at the zone-boundary point q = (0, 0, 1), is 43 cm⁻¹, moving the atoms mostly perpendicular to c, with 34% of its kinetic energy on Sb, 27% on Sr (15% on Sr2 and 12% on Sr1), 20% on Ca and 16% on As. A mode can be low because its atoms are heavy, so these shares needn't show which atom is held most loosely.", "A separate calculation of its harmonic spectrum, by frozen waves, found no imaginary mode at its own wavevectors."]}, "run_times": {"this_property": ["Drawing of randomly displaced supercells: 1 s on 4 vCPUs (Intel Xeon).", "r²SCAN+rVV10 single point, 76 runs: from 9 s (28 atoms, 12 k-points) to 46 s (35 atoms, 3×3×3 k-mesh) on 16 vCPUs (AMD EPYC), summing to 16 min.", "r²SCAN+rVV10 single point, 76 runs: from 13 s (21 atoms, 12 k-points) to 22 s (28 atoms, 8 k-points) on 4 vCPUs (AMD EPYC), summing to 23 min.", "r²SCAN DFPT permittivity and Born charges with their ground state (7 atoms, 147 k-points, 588-point k-mesh for the density and further k-points of its own for the field's response): 59 s on 16 vCPUs (AMD EPYC).", "phono3py and FourPhonon, phonon Boltzmann transport with three-phonon scattering and randomly sampled four-phonon processes, after a fit of force constants to given forces (7 atoms, 1,350 three-phonon q-points): 3.0 min on 16 vCPUs (Intel Xeon).", "Together these used 6.8 vCPU-hours."]}}